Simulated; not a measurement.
{"formula": "Y3Pd2Au3", "space_group": "P-62m", "property": "plasma frequency and Fermi velocity", "method": {"name": "r²SCAN", "program": "The DFT code and BoltzTraP2 26.3.1", "known_error": "In our tests on 28 metals, its plasma frequencies missed the measured ones by 13% in the median and were mostly too high, most of all in the magnets Fe and FeSn, at 1.7 and 2.6 times the measured."}, "notes": ["BoltzTraP2 interpolated the bands from 120 irreducible k-points. The sums over the Fermi surface are at 300 K, without spin–orbit coupling. The plasma frequency is Drude's, unscreened. All electrons are taken to have one mean free path λ, which isn't calculated. Correlations that make electrons heavier are left out."], "structure": {"cell": {"a": 7.307, "c": 3.676}, "sites": [["Y", "3f", 0.3902, 0, 0], ["Pd", "2d", "1/3", "2/3", 0.5], ["Au", "3g", 0.764, 0, 0.5]], "relaxed_in": "r²SCAN", "starting_structure": "a calculated one from the Alexandria database"}, "values": {"plasma_frequency_eV": 3.76, "rms_fermi_velocity_1e5_m_per_s": 4.3, "resistivity_times_mean_free_path_1e-16_ohm_m2": 16.4, "lowest_plasma_frequency_eV": 3.43, "highest_plasma_frequency_eV": 3.91, "resistivity_times_mean_free_path_along_best_axis_1e-16_ohm_m2": 16.0, "resistivity_times_mean_free_path_along_worst_axis_1e-16_ohm_m2": 17.2}, "ground_state": {"method": "r²SCAN", "program": "dft", "energy_above_hull_meV_per_atom": 14, "magnetic_order": "none"}, "notes_on_the_results": {"notes": ["The plasma frequency is 3.91 eV in the ab plane and 3.43 along c, with a root mean square of 3.76. On their own k-mesh, these sums have 0.62 states per eV and atom at the Fermi level.", "The resistivity times λ is 16.0 × 10⁻¹⁶ Ω m² in the ab plane and 17.2 along c, with a harmonic mean of 16.4."]}, "run_times": {"this_property": ["r²SCAN single point with band energies, 2 runs (8 atoms, 396 k-points): 30 s (bands at 56 k-points) and 42 s (bands at 120 k-points) on 4 vCPUs (AMD EPYC).", "r²SCAN single point with band energies (8 atoms, 396 k-points, bands at 320 k-points): 17 s on 16 vCPUs (AMD EPYC).", "BoltzTraP2, band interpolation and Boltzmann transport, 2 runs (8 atoms, 7 bands): 6 s (120 irreducible k-points) and 8 s (56 irreducible k-points) on 4 vCPUs (AMD EPYC).", "Together these used 10 vCPU-minutes."]}}